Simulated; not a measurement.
{"formula": "Rb2Rh2US6", "space_group": "C2/m", "property": "band gap", "method": {"name": "HSE06, without phonons or spin–orbit coupling", "program": "dft", "known_error": "We have no test on such magnets, and in our tests on four magnetic dioxides of actinides HSE06 missed the measured gap by 0.3 eV on average."}, "notes": ["Whether the gap is direct is judged in the zone of the magnetic cell, which is twice as large as the crystal's primitive cell and folds its bands.", "HSE06 with spin–orbit coupling isn't set up here for magnets.", "Spin–orbit coupling, which is left out, splits a partly filled f shell, and may change this gap markedly.", "The remaining notes are on the crystal's structure and ground state.", "A partly filled 5f shell has several states in r²SCAN, and a calculation can end in one that is up to 0.1 eV per atom above the lowest, with another gap and another ranking of the magnetic orders.", "The ground state's moments on uranium are the spins alone, without the orbital moments that spin–orbit coupling brings. The real moments on uranium, and their order, may be quite different, or they may vanish.", "r²SCAN puts the filled 5f levels of uranium too high and the empty ones too low, so the real gap may be much wider than r²SCAN's.", "The ground state's two gaps alone don't show whether spin–orbit coupling has inverted the bands.", "r²SCAN can choose the wrong magnetic order, or give one to a crystal that really has none."], "structure": {"cell": {"a": 6.161, "b": 10.976, "c": 8.132, "beta": 103.75}, "sites": [["Rb", "4g", 0, 0.1594, 0], ["Rh", "4h", 0, 0.3344, 0.5], ["U", "2c", 0, 0, 0.5], ["S", "4i", 0.315, 0, 0.3218], ["S", "8j", 0.235, 0.1835, 0.6747]], "relaxed_in": "r²SCAN", "starting_structure": "a calculated one from the Alexandria database"}, "values": {"band_gap_eV": 1.85, "gap_type": "direct", "least_direct_gap_eV": 1.85, "band_gap_with_spin_orbit_eV": null}, "ground_state": {"method": "r²SCAN", "program": "dft", "energy_above_hull_meV_per_atom": 13, "band_gap_eV": 0.36, "band_gap_with_spin_orbit_eV": 0.27, "magnetic_order": "antiferromagnetic"}, "run_times": {"this_property": ["HSE06 single point with band energies, 2 runs (22 atoms, 18 k-points, bands at 8 k-points, spin-polarised): 25 to 29 min each on 32 vCPUs (Intel Xeon).", "PBEsol+U single point, with its SCF unconverged (22 atoms, 8 k-points, spin-polarised): 2.8 min on 4 vCPUs (Intel Xeon).", "PBEsol+U single point, 2 runs (22 atoms, 8 k-points, spin-polarised): 55 s to 12 min each on 4 vCPUs (Intel Xeon).", "PBEsol+U search for the lowest filling of the orbitals (22 atoms, 8 k-points, spin-polarised, light settings): 10 min on 4 vCPUs (Intel Xeon).", "Together these used 31 vCPU-hours."]}}